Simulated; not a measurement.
{"formula": "Hg3S2I2", "space_group": "Imma", "property": "relaxed structure and formation energy", "method": {"name": "r²SCAN+rVV10", "program": "dft"}, "notes": ["A learned potential took the relaxation's first steps, and DFT finished it. No distortion of lower symmetry was looked for, except any that an order of spins or orbitals brings, so the crystal may be unstable against one.", "The values with spin–orbit coupling rest on a further run, with no atom moved. All the others leave it out.", "The hull is built from a list of measured and predicted phases of these elements, in the same method. Most of those were relaxed by a learned potential and then loosely by DFT, which in a few left the potential's cell as it was.", "A label such as Hg1 counts that element's sites, in the structure's order.", "The gap in r²SCAN+rVV10 is typically 20 to 30% too narrow, by our tests.", "With spin–orbit coupling a gap in r²SCAN+rVV10 is usually too narrow, so it needn't be nearer the real one than the gap without."], "caution": "Some of these results are doubtful; see the notes after them.", "structure": {"cell": {"a": 9.8, "b": 18.814, "c": 9.498}, "sites": [["Hg", "8g", 0.25, 0.1024, 0.25], ["Hg", "8h", 0, 0.1133, 0.5389], ["Hg", "8i", 0.2348, 0.25, 0.9959], ["S", "16j", 0.2451, 0.1221, 0.5039], ["I", "4e", 0, 0.25, 0.2375], ["I", "4e", 0, 0.25, 0.7569], ["I", "8h", 0, -0.0005, 0.2334]], "relaxed_in": "r²SCAN+rVV10", "before_relaxation": {"source": "a calculated one from the Materials Project", "space_group": "Imma", "cell": {"a": 9.907, "b": 19.165, "c": 9.662}, "sites": [["Hg", "8g", 0.25, 0.1025, 0.25], ["Hg", "8h", 0, 0.1153, 0.5377], ["Hg", "8i", 0.2337, 0.25, 0.9995], ["S", "16j", 0.2432, 0.1241, 0.5003], ["I", "4e", 0, 0.25, 0.2351], ["I", "4e", 0, 0.25, 0.7584], ["I", "8h", 0, 0.0003, 0.2417]]}}, "values": {"formation_energy_eV_per_atom": -0.294, "energy_above_hull_meV_per_atom": 0, "cohesive_energy_eV_per_atom": 1.91, "band_gap_eV": 1.85, "gap_is_direct": false, "least_direct_gap_eV": 1.89, "density_g_per_cm3": 6.98, "volume_Å3_per_atom": 31.27, "magnetic_order": "none", "formation_energy_with_spin_orbit_eV_per_atom": -0.295, "band_gap_with_spin_orbit_eV": 1.68, "least_direct_gap_with_spin_orbit_eV": 1.72, "dimensions_of_bonding": 3, "is_polar": false, "nearest_neighbours_Å": {"Hg–S": 2.41, "Hg–I": 3.03}, "neighbours": {"Hg1": "2 S at 2.44 Å (163° apart), 4 I (2 at 3.13 and 2 at 3.70 Å) and 4 Hg at 3.68 Å", "Hg2": "2 S at 2.43 Å (162° apart), 4 I at 3.03 to 3.85 Å and 4 Hg (2 at 3.67 and 2 at 3.68 Å) [HgS₂I₄ octahedron, uneven bonds, angles 78 to 99°]", "Hg3": "2 S at 2.41 Å (171° apart) and 4 I at 3.23 to 3.63 Å", "S": "3 Hg (1 at 2.41, 1 at 2.43 and 1 at 2.44 Å)", "I1": "10 Hg at 3.25 to 3.85 Å", "I2": "6 Hg (2 at 3.23, 2 at 3.30 and 2 at 3.54 Å)", "I3": "4 Hg (1 at 3.03, 2 at 3.13 and 1 at 3.61 Å)"}, "lowest_mixture_of_other_formulas": [{"formula": "HgS", "space_group": "P3_221", "share_of_atoms": 0.571, "formation_energy_eV_per_atom": -0.242, "structure_is_from": "the Materials Project"}, {"formula": "HgI2", "space_group": "Cmc2_1", "share_of_atoms": 0.429, "formation_energy_eV_per_atom": -0.332, "structure_is_from": "the Materials Project"}], "energy_above_that_mixture_meV_per_atom": -14}, "measured": ["The measured optical gap is 2.25 eV, taken as an indirect gap, at 298 K, by diffuse reflectance, taken here to be of the form with space group Imma (He et al.).", "Measured: band gap 2.25 eV (indirect).", "Measured: density 7.045 g/cm³ (orthorhombic, X-ray density)."], "notes_on_the_results": {"notes": ["Through its 2 S and 4 I, Hg1 shares faces with 4 Hg, edges with 3 Hg, and corners with 10 Hg (Hg–I–Hg 113 to 176°). Through its 2 S and 4 I, Hg2 shares faces with 4 Hg, edges with 2 Hg, and corners with 8 Hg (Hg–I–Hg 113 to 122°). Through its 2 S and 4 I, Hg3 shares faces with 4 Hg, edges with 4 Hg, and corners with 12 Hg (Hg–I–Hg 116 to 179°).", "The formation energy is relative to solid Hg, orthorhombic S₈ and solid I₂.", "Another structure of this formula, one built by analogy with a form of Hg₃Se₂I₂, in space group C2/m, lies 1 meV per atom above the crystal, which counts as a tie, and has nearly the same volume.", "No moments survive from a start with parallel spins.", "The band gap is indirect, from the zone-boundary point k = (0, 1, 0) to Γ. The least direct gap lies at Γ. Here k is in the reciprocal axes of the conventional cell.", "Its band edges weren't searched for again with spin–orbit coupling, so its gap with that may be too wide."], "on_the_method": {"known_error": "On compounds with a large volume per atom in our tests, it missed measured formation enthalpies by 0.06 eV per atom and volumes by 1.7% on average. Its competing phases and elements may have used any of our builds. Put on one zero, their energies agreed within 0.13 meV per atom in nine of ten, but about one magnetic run in fifty ended in another state."}}, "run_times": {"relaxation_and_ground_state": ["r²SCAN+rVV10 single point (28 atoms, 16 k-points, spin-polarised): 17 s on 16 vCPUs (AMD EPYC).", "r²SCAN+rVV10 single point (28 atoms, 12 k-points): 27 s on 4 vCPUs (AMD EPYC).", "r²SCAN+rVV10 relaxation, 2 runs (28 atoms): 25 s (48 k-points, 2 steps) and 27 s (16 k-points, 8 steps) on 16 vCPUs (AMD EPYC).", "r²SCAN+rVV10 single point with band energies, 2 runs (28 atoms, 16 k-points): 16 s (bands at 8 k-points) and 37 s (bands at 37 k-points) on 16 vCPUs (AMD EPYC).", "r²SCAN+rVV10+SOC single point with band energies (28 atoms, 12 k-points, bands at 9 k-points): 39 s on 16 vCPUs (AMD EPYC).", "Together these used 45 vCPU-minutes."]}}